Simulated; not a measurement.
{"property": "capture of carriers at a defect's level", "host": "monoclinic HfO₂", "formula": "HfO2", "space_group": "P2_1/c", "defect": "S on a site of O next to a vacancy of Hf", "symbol": "S_O–v_Hf", "level": "(0/-1)", "lies_on": "site 2 of O's 2 kinds (3 Hf at a mean 2.08 Å in the crystal)", "method": "Every value is calculated by DFT, and not measured, in our plane-wave PAW DFT code. Each is under its method's name: the screened hybrid HSE06; DD-r²SCAN, which is r²SCAN with a share of 1/ε∞ = 0.22 of unscreened exact exchange; the middle-range hybrid HISS; or plain r²SCAN, whose gap is too narrow. The cell has 144 sites, on r²SCAN's lattice, with one mean-value k-point and smooth cutoffs centred on 510 eV (HSE06 and HISS) and 540 eV (DD-r²SCAN and r²SCAN). Each charge's start came from a search of many sites, shapes and spins in r²SCAN and HSE06, on an earlier build. HSE06 relaxed those starts. To find two states that a downhill path joins, one charge's structure is then given the other charge and relaxed. Each method relaxed both states at those spins, and followed each along the line through the minima, with closed shells kept unpolarised. Lower electronic states were searched for at both minima's structures, and not at the other points. The points take a looser SCF tolerance than the default, which moved a test's energy by under 0.2 meV. Where the carrier leaves its orbital on the defect, the difference of the two curves is extended as a straight line. Levels have Kumagai and Oba's correction (Phys. Rev. B 89, 195205), and count from that method's own band edges. The ions beyond the cell are added, as a second vibration that a point charge displaces, to the relaxation energies, Huang–Rhys factors, light, barriers and cross-sections. Cross-sections follow Alkauskas, Yan and Van de Walle (Phys. Rev. B 90, 075202), on each method's anharmonic curves. All take HSE06's electron–phonon coupling with the bands within 26 meV of the edge, uncorrected for the cell's charge, and a point charge's Sommerfeld factor at HSE06's harmonic mean mass. That analysis is by our own code. There is no spin–orbit coupling, dispersion term, vibrational entropy or narrowing of the gap by vibrations.", "lab_check": {"result": "This kind missed most of the marks that were set before it was compared with measurements. Only its levels passed. The figures are HSE06's, mostly for Si, Ge and GaN, and no gate oxide or silicon nitride was checked.", "levels": "Passed in HSE06 and DD-r²SCAN, and missed in the other two. 55 of 57 were found, and missed by 0.13 eV on average (10% of the gap), and by up to 0.67. DD-r²SCAN's missed by 0.13, HISS's by 0.18 and r²SCAN's by 0.28. Differences within a host missed by 0.14 eV, which is 90% of their mean size, though those over 0.2 eV had the right sign in 93% of pairs. The only three in oxides (Ga₂O₃ and ZnO) were all about 0.4 eV too shallow (34 to 71% of their depth). HSE06's gaps of GaN and AlN are 8% too narrow, and the other hybrids' 5 to 16% too wide. Oxides' gaps may be further off.", "relaxation_energies": "Missed. 20 were too large by 0.17 eV on average (53% of the measured mean), as an offset and not a factor, and the other hybrids' were larger still. In GaN about 0.07 eV of that comes from how the measured ones are defined. Changes within a host were good to 28%, and those over 0.1 eV had the right sign in 96% of pairs. Ten phonon energies were 37% too low, largely as they leave out the ions beyond the cell.", "light": "Missed. All 16 energies were too low, by 0.45 eV on average (17%; DD-r²SCAN's missed by 12% and HISS's by 11%) and by up to 1.3 in ZnO, though changes over 0.2 eV within a host all had the right sign. Ten widths in GaN were within 11% on average, but their order was unreliable.", "cross_sections": "Missed badly. 30 of 44 got a value. The 16 that release under three times their relaxation energy were off by a median factor of 10, and by up to 10⁵. The other 14 were off by a median factor of about 6,000, and by up to 10¹⁰ or more, nearly all too low, as were all 7 at attractive centres.", "barriers": "Missed. The cross-sections' own had a value for only 11, which missed by 0.02 eV on average, or as much as their size. Of the 16 classical barriers on the curves, 8 were under 0.1 eV, and the rest were 0.12 to 2.3 eV. So a high barrier or a small cross-section here doesn't show that the real capture is slow."}, "known_error": "A random sample, of 69 levels of 25 defects, was repeated in HSE06 in a cell about twice as large, at one k-point. In gaps over 2 eV the levels moved by 0.3% of the gap on average, the relaxation energies by 1.5% of their mean and the barriers by 5% of theirs. In narrower gaps those were 1.3%, 7% and 27%, the last mostly in a few cases. Cross-sections typically moved under twofold, but at worst by over 10⁵ (in Ge). By the later, fuller set of those repeats, about one in nine distances between the minima, and one in seven Huang–Rhys factors, moved by 10% or more. Searching 26 crossings in all coordinates changed their barriers by about 20% of their mean, and lowered 5 by over 0.1 eV. In a small cell, VASP's HSE06 repeated 172 sums of the two relaxation energies to 0.3% of their mean in the wider gaps, and to 0.5% in the narrower. In one more it ended in another electronic state, and was 55% higher. A barrier that rests on an extended curve is rough. Searching 61 defects again, with three times the random moves, found a lower state at 7 of their 183 stable charges (4%).", "definitions": "Q is the mass-weighted distance along the straight line from the higher charge's minimum (x = 0) to the lower's (x = 1). A charge's relaxation energy is its energy at the other's structure above its own minimum. Its phonon energy is from the cell's curvature along Q about that minimum, and its Huang–Rhys factor counts the phonons in its relaxation. A barrier on the curves is the least classical energy at which the two states meet, with the carrier at its band's edge. Tunnelling or a crossing off the line can make a real activation energy far lower, and a repulsive centre's field adds to it. Marcus's is (released − λ)²/4λ, for the mean relaxation energy λ, where the two are within twofold. A capture is inverted if it releases more than the final charge's relaxation energy. Light's energies are vertical ones, between the level and that band's edge. They're given where they lie in the gap and both charges keep the carrier on the defect, and don't show that it glows. A width is at half height, for a Gaussian. It takes one vibration along the line for all those in the cell, and so is narrower than they would give wherever soft and stiff ones both take part. A cross-section is for direct capture by many phonons alone, into one final structure, and is the coefficient over √(3kT/m), with the density-of-states mass. It leaves out capture through excited or hydrogen-like states, other vibrations, Auger capture and light, so a real one can be far larger. The carrier is taken to be in its band, though many oxides trap holes by themselves. A host's atom between the sites, with an empty site beside it, has sometimes just swung aside by about 1 Å, with its bonds whole. A small v is a vacancy.", "notes_with_values_in_HSE06_unless_they_name_another_method": ["In this host HSE06 traps a hole with no defect, about 0.11 eV from its band's edge. So a defect binds one only by as much as its level is deeper than that.", "Some of these results are doubtful; see the notes after them."], "band_gap_eV": {"HSE06": 5.72, "DD-r²SCAN": 6.58, "HISS": 6.58, "r²SCAN": 4.59}, "level_above_valence_band_eV": {"HSE06": 4.33, "DD-r²SCAN": 4.69, "HISS": 4.97, "r²SCAN": 3.36}, "distance_between_the_minima_u½Å": {"HSE06": 4.14, "DD-r²SCAN": 4.21, "HISS": 4.18, "r²SCAN": 4.21}, "longest_move_of_an_atom_Å": {"HSE06": 0.44, "DD-r²SCAN": 0.45, "HISS": 0.45, "r²SCAN": 0.45}, "part_of_each_relaxation_energy_from_ions_beyond_the_cell_eV": 0.28, "states": [{"charge": 0, "net_spin_μB": 0, "structure_in_HSE06": "One S lies 0.81 Å from a 7-fold site of Hf, with 2 O at 1.59 to 1.62 Å and 1 Hf at 2.73 Å. A 3-fold site of O is empty, 1.52 Å from the S.", "relaxation_energy_eV": {"HSE06": 2.92, "DD-r²SCAN": 3.04, "HISS": 3.27, "r²SCAN": 2.58}, "phonon_energy_meV": {"HSE06": 61, "DD-r²SCAN": 62, "HISS": 65, "r²SCAN": 58}, "Huang_Rhys_factor": {"HSE06": 47.0, "DD-r²SCAN": 48.0, "HISS": 49.0, "r²SCAN": 43.0}}, {"charge": -1, "net_spin_μB": 1, "structure_in_HSE06": "One S lies 0.98 Å from a 7-fold site of Hf, with 1 O at 1.61 Å and 2 Hf at 2.77 to 3.29 Å. A 3-fold site of O is empty, 1.27 Å from the S.", "relaxation_is_a_rough_one_from_an_extended_curve_in": "HSE06, DD-r²SCAN, HISS and r²SCAN", "relaxation_energy_eV": {"HSE06": 2.48, "DD-r²SCAN": 2.69, "HISS": 2.82, "r²SCAN": 2.26}, "phonon_energy_meV": {"HSE06": 30, "DD-r²SCAN": 30, "HISS": 31, "r²SCAN": 29}, "Huang_Rhys_factor": {"HSE06": 76.0, "DD-r²SCAN": 83.0, "HISS": 86.0, "r²SCAN": 71.0}}], "electron_capture": {"reaction": "S_O–v_Hf(0) + e⁻ → S_O–v_Hf(-1)", "centre": "neutral", "energy_released_eV": {"HSE06": 1.39, "DD-r²SCAN": 1.89, "HISS": 1.6, "r²SCAN": 1.22}, "barrier_rests_on_an_extended_curve_in": "HSE06, DD-r²SCAN, HISS and r²SCAN", "Marcus's_barrier_eV": {"HSE06": 0.16, "DD-r²SCAN": 0.08, "HISS": 0.17, "r²SCAN": 0.15}, "absorbed_light_that_frees_the_carrier_eV": {"HSE06": 4.32, "DD-r²SCAN": 4.93, "HISS": 4.87, "r²SCAN": 3.8}, "direct_multiphonon_cross_section_at_300_K_cm²": {"HSE06": 1.4e-17, "DD-r²SCAN": 5.1e-16, "HISS": 1e-17, "r²SCAN": 9.6e-18}, "its_range_among_the_hybrids_in_decades": 1.7, "in_HSE06": {"coupling_eV_per_u½Å": 0.019, "coupling_taken_at": "S_O–v_Hf(-1)", "Sommerfeld_factor_at_300_K": 1.0, "coefficient_at_300_K_cm³_per_s": 1.3e-10, "cross_section_cm²": {"150 K": 1.9e-18, "450 K": 5.7e-17}, "its_activation_energy_near_300_K_eV": 0.1}}, "hole_capture": {"reaction": "S_O–v_Hf(-1) + h⁺ → S_O–v_Hf(0)", "centre": "attractive", "energy_released_eV": {"HSE06": 4.33, "DD-r²SCAN": 4.69, "HISS": 4.97, "r²SCAN": 3.36}, "Marcus's_barrier_eV": {"HSE06": 0.24, "DD-r²SCAN": 0.29, "HISS": 0.31, "r²SCAN": 0.09}, "emitted_light_eV": {"HSE06": 1.4, "DD-r²SCAN": 1.65, "HISS": 1.7, "r²SCAN": 0.78}, "its_width_at_0_K_eV": {"HSE06": 0.61, "DD-r²SCAN": 0.62, "HISS": 0.65, "r²SCAN": 0.54}, "doubts_on_the_cross_section": "An attractive centre often captures much faster through its hydrogen-like states.", "direct_multiphonon_cross_section_at_300_K_cm²": {"HSE06": 7e-20, "DD-r²SCAN": 3e-21, "HISS": 4.2e-21, "r²SCAN": 1.1e-17}, "its_range_among_the_hybrids_in_decades": 1.4, "in_HSE06": {"coupling_eV_per_u½Å": 0.0041, "coupling_taken_at": "S_O–v_Hf(-1)", "Sommerfeld_factor_at_300_K": 15.0, "coefficient_at_300_K_cm³_per_s": 4.6e-13, "cross_section_cm²": {"150 K": 1.2e-20, "450 K": 3.5e-19}, "its_activation_energy_near_300_K_eV": 0.09}}, "agreement_between_methods": {"the_level_lies": {"in the gap's upper half": "HSE06, DD-r²SCAN, HISS and r²SCAN"}, "the_lower_barrier_on_the_curves_is": {"the electron's": "HSE06, DD-r²SCAN and HISS", "the hole's": "r²SCAN"}, "the_electron's_capture_is": {"not inverted": "HSE06, DD-r²SCAN, HISS and r²SCAN"}, "the_hole's_capture_is": {"inverted": "HSE06, DD-r²SCAN, HISS and r²SCAN"}, "range_of_λ_among_the_hybrids_as_percent_of_its_mean": 12}, "atoms_in_HSE06": {"orbital_that_takes_the_carrier": "By Löwdin's projections at x = 0.5 and one k-point, which can make like atoms differ, it has 53% on S1 (mostly p), 22% on O2 (mostly p) and 6% on O1 (mostly p), and 1% on the half of the atoms that is furthest from the defect.", "bonds_and_near_distances_that_change_most_Å_from_0_to_-1": ["O2–S1 1.625 → 2.367", "Hf1–S1 3.680 → 3.293", "Hf3–S1 3.446 → 3.825", "Hf3–O2 2.203 → 1.983", "Hf2–O2 2.117 → 1.963", "O8–Hf3 2.136 → 2.236"], "columns": "atom | place at x = 0, in Å from the defect's middle | move to x = 1, in Å | moments at x = 0 and 1, in μB | Bader charges likewise", "nearest_atoms": ["S1 | -0.48 0.59 -0.01 | 0.19 -0.23 -0.32 | 0.00 0.58 | 1.29 0.54", "O1 | 0.04 1.82 -0.89 | 0.03 0.00 -0.01 | 0.00 0.10 | -1.36 -1.32", "O2 | -0.43 1.20 1.49 | -0.04 -0.01 0.38 | 0.00 0.17 | -1.32 -1.23", "Hf1 | 1.74 -2.24 -0.78 | -0.01 0.03 0.01 | 0.00 0.01 | 2.74 2.73", "Hf2 | 1.29 0.09 2.00 | -0.10 0.06 -0.01 | 0.00 0.01 | 2.68 2.69", "O3 | 2.56 -1.07 0.85 | 0.01 0.01 0.00 | 0.00 0.00 | -1.43 -1.44", "O4 | 0.86 -1.35 -2.45 | 0.05 -0.09 -0.11 | 0.00 0.03 | -1.37 -1.37", "O5 | 0.03 -1.39 2.56 | 0.03 -0.08 -0.02 | 0.00 0.00 | -1.37 -1.38", "O6 | -0.08 -3.10 -0.89 | -0.02 0.04 0.01 | 0.00 0.00 | -1.37 -1.37", "Hf3 | -1.79 2.70 2.38 | 0.06 -0.06 -0.01 | 0.00 0.02 | 2.77 2.75", "O7 | -0.89 1.89 4.14 | -0.09 0.16 0.20 | 0.00 0.01 | -1.37 -1.36", "O8 | -2.77 4.18 3.56 | -0.01 0.03 0.01 | 0.00 0.00 | -1.41 -1.41"]}, "curves_in_HSE06": {"columns": "x | Q in u½Å | the cell's energy in eV above its own minimum, of S_O–v_Hf(0) | of S_O–v_Hf(-1). Brackets mark a point that the curve leaves out, as one charge's electrons are changing their state there or before it, and a dash one that wasn't obtained.", "points": ["-0.44 | -1.84 | 2.663 | (4.214)", "-0.35 | -1.46 | 1.449 | (3.001)", "-0.25 | -1.04 | 0.628 | (2.180)", "-0.18 | -0.73 | 0.277 | (1.828)", "0.00 | 0.00 | 0.000 | (1.545)", "0.25 | 1.04 | 0.331 | 1.226", "0.50 | 2.07 | 1.019 | 0.536", "0.75 | 3.11 | 1.820 | 0.125", "1.00 | 4.14 | 2.641 | 0.000", "1.26 | 5.22 | 3.486 | 0.117", "1.60 | 6.62 | 4.554 | 0.575", "1.95 | 8.08 | (5.633) | 1.386", "2.33 | 9.63 | – | 2.593"]}, "host_crystal": {"primitive_cell_Å": ["5.1136 0.0000 -0.0068", "0.0000 5.1816 0.0000", "-0.8647 0.0000 5.2237"], "supercell_matrix": [[-1, 2, -1], [1, 2, 1], [2, -1, -1]], "nearest_image_Å": 12.4, "means_over_directions_in_r²SCAN": {"optical_permittivity": 4.55, "static_permittivity": 17.6, "mean_longitudinal_optical_phonon_meV": 83}, "masses_of_one_band_and_valley_in_HSE06": {"electron": {"density_of_states": 1.6, "harmonic_mean": 1.3}, "hole": {"density_of_states": 3.1, "harmonic_mean": 2.7}}}, "notes_on_the_results": {"notes_with_values_in_HSE06_unless_they_name_another_method": ["The search for starts, in HSE06 or r²SCAN, met a state well under its own lowest S_O–v_Hf(0), at this charge or another, in which the host had rearranged further or another defect had formed. That state wasn't taken as a start.", "At the other charge's structure S_O–v_Hf(0) has a lower electronic state than the one whose values are given: by 0.05 eV in DD-r²SCAN (net spin 0 μB).", "In S_O–v_Hf(0) an atom has taken another's site.", "S_O–v_Hf(-1) is never the lowest charge (a negative U), by at least 0.39 eV: 0 and -2 are equal at 3.34 eV from the valence band's edge."]}, "run_times": ["HSE06 relaxation and search for lower electronic states in our DFT code, 3 runs (143 atoms): 29 to 33 s each on one H100.", "HSE06 in our DFT code: both charges' relaxations, the points of both curves, and the searches for lower electronic states (143 atoms): 317 s on one H100.", "HSE06 relaxation of the perfect supercell, and band edges in the primitive cell, in our DFT code (144 atoms): 19 s on one H200.", "HSE06 electron–phonon couplings with the band edges in our DFT code (143 atoms): 115 s on one H100.", "DD-r²SCAN in our DFT code: both charges' relaxations, the points of both curves, and the searches for lower electronic states (143 atoms): 382 s on one H100.", "DD-r²SCAN relaxation of the perfect supercell, and band edges in the primitive cell, in our DFT code (144 atoms): 17 s on one H200.", "HISS in our DFT code: both charges' relaxations, the points of both curves, and the searches for lower electronic states (143 atoms): 370 s on one H100.", "HISS relaxation of the perfect supercell, and band edges in the primitive cell, in our DFT code (144 atoms): 49 s on one H200.", "r²SCAN in our DFT code: both charges' relaxations, the points of both curves, and the searches for lower electronic states (143 atoms): 1,518 s on 32 vCPUs (Intel Xeon 6975P-C).", "r²SCAN relaxation of the perfect supercell, and band edges in the primitive cell, in our DFT code (144 atoms): 20 s on 32 vCPUs (AMD EPYC)."]}